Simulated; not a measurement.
{"formula": "La2ZnIrO6", "space_group": "P2_1/c", "property": "relaxed structure and formation energy", "method": {"name": "r²SCAN", "program": "Our DFT code, and our DFT code for spin–orbit coupling, in r²SCAN's locally collinear form", "known_error": "On oxides and halides in our tests, it missed measured formation enthalpies by 0.07 eV per atom and volumes by 1% on average. Its competing phases and elements may have used one too. Put on one zero, their energies agreed within 0.13 meV per atom in nine of ten, but about one magnetic run in fifty ended in another state."}, "notes": ["A learned potential took the relaxation's first steps, and DFT finished it. No distortion of lower symmetry was looked for, except any that an order of spins or orbitals brings, so the crystal may be unstable against one.", "The values with spin–orbit coupling rest on a further run, with no atom moved and the spins started along c. All the others leave it out. In our tests on six compounds, our DFT code and VASP differed by 0.01 eV per atom on average in the coupling's effect on the formation energy.", "The hull is built from a list of measured and predicted phases of these elements, in the same method. Most of those were relaxed by a learned potential and then loosely by DFT, which in a few left the potential's cell as it was.", "In our tests the cohesive energies of 22 transition metals missed by 0.4 eV per atom on average, and a compound carries its elements' errors in proportion.", "A label such as O1 counts that element's sites, in the structure's order.", "The formation energy is relative to double hcp La, hcp Zn, fcc Ir and O₂ molecules.", "Our list of phases has no other structure of this formula, so none was compared.", "Its two gaps alone don't show whether spin–orbit coupling has inverted the bands.", "The magnetic orders were compared without spin–orbit coupling, which is strong on Ir, and can change which is lowest.", "r²SCAN can choose the wrong magnetic order, or give one to a crystal that really has none."], "caution": "Some of these results are doubtful; see the notes after them.", "structure": {"cell": {"a": 5.59, "b": 5.723, "c": 9.631, "beta": 125.12}, "sites": [["La", "4e", 0.2348, 0.0523, 0.7487], ["Zn", "2a", 0, 0, 0], ["Ir", "2d", 0.5, 0, 0.5], ["O", "4e", 0.1552, 0.2052, 0.4516], ["O", "4e", 0.2588, 0.7132, 0.4543], ["O", "4e", 0.3427, 0.0193, 0.2542]], "relaxed_in": "r²SCAN", "before_relaxation": {"source": "a calculated one from the Materials Project", "space_group": "P2_1/c", "cell": {"a": 5.59, "b": 5.823, "c": 9.728, "beta": 124.98}, "sites": [["La", "4e", 0.234, 0.0595, 0.749], ["Zn", "2a", 0, 0, 0], ["Ir", "2d", 0.5, 0, 0.5], ["O", "4e", 0.1528, 0.1978, 0.4498], ["O", "4e", 0.2579, 0.7089, 0.4481], ["O", "4e", 0.3493, 0.0281, 0.2535]]}}, "values": {"formation_energy_eV_per_atom": -2.479, "energy_above_hull_meV_per_atom": 12, "cohesive_energy_eV_per_atom": 5.83, "band_gap_eV": 0.17, "gap_is_direct": false, "least_direct_gap_eV": 0.21, "density_g_per_cm3": 8.32, "volume_Å3_per_atom": 12.6, "magnetic_order": "ferromagnetic", "kind_of_order_is_decided_in_this_method": false, "net_moment_μB_per_formula_unit": 1.0, "formation_energy_with_spin_orbit_eV_per_atom": -2.498, "band_gap_with_spin_orbit_eV": 0.35, "dimensions_of_bonding": 3, "is_polar": false, "nearest_neighbours_Å": {"Ir–O": 2.0, "Zn–O": 2.07, "La–O": 2.41}, "neighbours": {"La": "8 O at 2.41 to 2.78 Å [2 more O at 3.24 to 3.32 Å]", "Zn": "6 O (4 at 2.07 and 2 at 2.12 Å) [ZnO₆ octahedron]", "Ir": "6 O (2 at 2.00, 2 at 2.01 and 2 at 2.07 Å) [IrO₆ octahedron]", "O1": "1 Ir at 2.07 Å, 1 Zn at 2.07 Å (Ir–O–Zn 150°) and 3 La (1 at 2.41, 1 at 2.64 and 1 at 2.77 Å)", "O2": "1 Ir at 2.01 Å, 1 Zn at 2.12 Å (Ir–O–Zn 151°) and 3 La (1 at 2.44, 1 at 2.65 and 1 at 2.78 Å)", "O3": "1 Ir at 2.00 Å, 1 Zn at 2.07 Å (Ir–O–Zn 151°) and 2 La at 2.41 and 2.52 Å"}, "shortest_distances_of_other_pairs_Å": {"La–Zn": 3.23, "La–Ir": 3.24, "La–La": 3.89, "Zn–Ir": 3.94}, "lowest_mixture_of_other_formulas": [{"formula": "La5Ir2O12", "space_group": "C2/m", "share_of_atoms": 0.7, "formation_energy_eV_per_atom": -2.809, "structure_is_from": "Alexandria"}, {"formula": "ZnO", "space_group": "P6_3mc", "share_of_atoms": 0.2, "formation_energy_eV_per_atom": -1.636, "structure_is_from": "the Materials Project"}, {"formula": "La3Ir3O11", "space_group": "Pn-3", "share_of_atoms": 0.089, "formation_energy_eV_per_atom": -2.205, "structure_is_from": "the Materials Project"}, {"formula": "Ir", "share_of_atoms": 0.011}], "energy_above_that_mixture_meV_per_atom": 12}, "measured": ["The measured magnetic order is antiferromagnetic, canted, with a net moment, at 1.8 K, by neutron diffraction, on a powder (Guo et al., arXiv:2102.01276, 2021).", "The measured Néel temperature is 7.5 K (quoted by Aczel et al., arXiv:1507.07920, 2015).", "A real order can be non-collinear, or repeat over a longer distance than any of the few arrangements that are calculated."], "notes_on_the_results": {"notes": ["Through its 8 O, La shares faces with 1 Zn and 1 Ir, edges with 4 La, 2 Zn and 2 Ir, and corners with 6 La, 1 Zn and 1 Ir. Through its 6 O, Zn shares faces with 2 La, edges with 4 La, and corners with 2 La and 6 Ir. Through its 6 O, Ir shares faces with 2 La, edges with 4 La, and corners with 2 La and 6 Zn.", "The relaxed crystal is itself among the listed phases, one from the Materials Project, and the Materials Project or the COD lists a sample in its space group.", "The magnetic order is undecided, since the lowest states are too close to rank with confidence.", "The gap depends on the order: in r²SCAN and on the same k-points, another state, with opposed spins and no net moment, has a gap that is 0.16 eV wider.", "The band gap is indirect, from a point near k = (0.5, 0.42, 0) to the zone-boundary point k = (0.5, 0, 0). Both edges of the gap belong to the minority spin. The least direct gap within one spin lies at a point near k = (0.5, 0.4, 0). Here k is in the reciprocal axes of the conventional cell.", "Without a U, the gap in r²SCAN of a compound with moments on an open d shell can be several times too narrow.", "Spin–orbit coupling takes its largest spin moment from 0.47 to 0.13 μB.", "The two runs' gaps are 0.35 eV with the coupling and 0.19 eV without it. The gap with the coupling is given as it stands, so its difference from the ground state's own gap includes the change of PAW data. With the coupling, single spins ended up to 68° from their starting order and axis, so its changes include that.", "With spin–orbit coupling, Ir's spin density can point many ways within each atom, and r²SCAN has no unique form for that. The run with it takes the locally collinear form, which follows the spin's direction at each point. The gap and Ir's spin can depend strongly on that choice, and on the code. The projected form, which is our DFT code's default and takes only the spin along one axis, tends to give narrower gaps, and the multicollinear form wider ones. None is known to be the most accurate. We haven't tested this form's energies or densities of states against another code."]}, "run_times": {"relaxation_and_ground_state": ["Our DFT code, r²SCAN single point, 2 runs (20 atoms): 11 s (72 k-points, light settings) and 29 s (36 k-points, spin-polarised) on 4 vCPUs (AMD EPYC).", "Our DFT code, r²SCAN single point, 16 runs (spin-polarised): from 8 s (20 atoms, 72 k-points, light settings) to 88 s (40 atoms, 80 k-points) on 16 vCPUs, summing to 5.5 min.", "Our DFT code, r²SCAN relaxation (20 atoms, 72 k-points, spin-polarised, 9 steps): 35 s on 16 vCPUs (AMD EPYC).", "Our DFT code, r²SCAN single point with band energies, 2 runs (20 atoms, 160 k-points, spin-polarised): 23 s (bands at 29 k-points) and 41 s (bands at 164 k-points) on 16 vCPUs (AMD EPYC).", "Our DFT code, r²SCAN single point with band energies (20 atoms, 54 k-points, bands at 19 k-points, spin-polarised): 28 s on 16 vCPUs (Intel Xeon).", "Our DFT code, r²SCAN+SOC single point with band energies (20 atoms, 54 k-points, bands at 19 k-points, with a search for the band edges over many further k-points): 2.8 min on 16 vCPUs (Intel Xeon).", "Together these used 2.8 vCPU-hours."]}}